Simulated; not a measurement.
{"formula": "Mo3Al", "space_group": "Pm-3n", "property": "dilute substitutional solute", "of": {"solute": "Sn"}, "method": {"name": "r²SCAN supercell, relaxed in a fixed cell and corrected for its strain", "program": "dft", "known_error": "In pure non-magnetic metals, plain r²SCAN missed 22 measured heats of solution by 0.13 eV on average and up to 0.5, 32 changes of volume by 0.6 Å³ and up to 3.8, with transition metals' the worst, and 18 bindings with a vacancy by 0.07 eV and up to 0.2, and all three heats at saturation were 0.3 to 0.7 eV too high; no compound was checked."}, "notes": ["One atom of Sn took the place of one of Al or Mo in a supercell of 64 atoms that repeats every 9.9 Å, and the atoms were relaxed in the fixed cell. Each of two unlike sites was calculated."], "structure": {"cell": {"a": 4.946}, "sites": [["Mo", "6c", 0.25, 0, 0.5], ["Al", "2a", 0, 0, 0]], "relaxed_in": "r²SCAN", "starting_structure": "a calculated one from the Materials Project"}, "values": {"replaces": "Al", "heat_of_solution_from_its_element_eV": 0.26, "chemical_potential_of_the_replaced_atom_for_that_heat_from_its_element_eV": -1.03, "heat_of_solution_at_saturation_eV": 0.26, "change_of_volume_Å3_per_solute_atom": 5.9, "strongest_binding_with_a_neighbouring_vacancy_that_is_not_rare_at_that_chemical_potential_eV": 0.03, "that_vacancy_is_of": "Al"}, "ground_state": {"method": "r²SCAN", "program": "dft", "energy_above_hull_meV_per_atom": 0, "magnetic_order": "none"}, "notes_on_the_results": {"notes": ["Its heat of solution on Al is 0.26 eV, counted from grey Sn (space group Fd-3m). That is for the growth of the host that favours the solute most, with a chemical potential, counted from the element at 0 K, of −1.03 eV for Al, in equilibrium with elemental Mo. The heat would be 2.26 eV on Mo, in the growth that favours each. So those differences needn't be site preferences. The Sn prefers the site of Al to that of Mo by 2.20 eV where the host is grown poorest in Al, and the site of Al to that of Mo by 1.42 eV where it is poorest in Mo. None of the compounds of Sn that were calculated would form first in that growth, so the heat at saturation is the same. The higher the heat at saturation, the less dissolves. r²SCAN puts grey tin about 0.1 eV too low beside the metal, which raises a heat that is counted from it.", "With the Sn on Al, relaxing moves the nearest atoms: 12 Mo by 0.05 Å outwards. The Sn stays on the site, and as nearest neighbours has 12 Mo at 2.82 Å. By the cell's stress and the host's bulk modulus, each atom of Sn would swell the crystal by 5.9 Å³, or 39% of a mean atom's volume. For the fixed cell's strain, 0.02 eV has been taken off its energy there. This state has no moments, and no run started with one on the solute.", "On Mo the Sn would change the volume by +6.8 Å³, and has 10 Mo at 2.57 to 3.05 Å and 4 Al at 2.81 Å.", "Its binding energy with a vacancy of Al at 4.28 Å is 0.03 eV, so they attract. There the Sn, which is on Al, hardly moves towards the empty site or away. With other neighbours it is 0.54 eV for Mo at 2.76 Å. Each is counted from the solute and the vacancy in cells of their own, with every cell corrected for its strain. A lone vacancy takes 2.86 eV on Al and 3.54 eV on Mo, in the growth for which the heat of solution is given. A kind that takes over 0.3 eV more than the cheapest is rare, and its binding doesn't count.", "No site between the atoms was calculated. Each cell was relaxed again after the Sn, or a lone vacancy's neighbour, had been pushed 0.3 Å off its place, so that no symmetry could hold it. That gained no more than 0.02 eV. A lower form may still have been missed. Zero-point motion and the entropy of vibrations are left out."]}, "run_times": {"this_property": ["Choice of a supercell: 2 s on 16 vCPUs (AMD EPYC).", "r²SCAN single point, 3 runs (8 atoms, 2,048 k-points): 9 to 13 s each on 4 vCPUs, summing to 34 s.", "r²SCAN single point, 12 runs: from 19 s (64 atoms, 3×3×3 k-mesh, spin-polarised) to 4.4 min (63 atoms, 256 k-points) on 16 vCPUs (AMD EPYC), summing to 17 min.", "r²SCAN relaxation in a fixed cell, 18 runs (3×3×3 k-mesh): from 13 s (64 atoms, 4 steps) to 1.9 min (64 atoms, 5 steps) on 16 vCPUs (AMD EPYC), summing to 16 min.", "Together these used 9.0 vCPU-hours.", "Its runs, timed or not, include those on the perfect crystal, but not any shared ones behind its elements' energies and its competing phases."]}}